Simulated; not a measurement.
{"formula": "Nb2MoO8", "space_group": "P1", "property": "Seebeck coefficient against doping and temperature", "of": {"carriers": "electrons"}, "method": {"name": "Boltzmann equation at a constant relaxation time, on r²SCAN's bands with spin–orbit coupling", "program": "The DFT code and BoltzTraP2 26.3.1", "known_error": "In our only tests with gaps over 1 eV in r²SCAN, on three oxides and TiCoSb, whose gaps reach 2.2 eV, it fell short of all 14 measured coefficients, typically by a third. Our checks add no k-points between the lines that a note describes, so a value can occasionally be off by several times what they show, above all where many bands cross near an edge, as in a supercell."}, "notes": ["Each mass is that of one parabolic band with as many electrons and the same conductivity or Seebeck coefficient.", "The values without an axis are for grains of all orientations side by side. In so low a symmetry the axes are the conductivity's principal ones, which are found anew at each doping and temperature.", "While one sign of carrier conducts, the coefficient depends on how the relaxation time changes with energy, and not on its length. The second set of values has scattering in proportion to the density of states, which in doped crystals missed measurements by more, nearly always falling short, and sometimes had the wrong sign.", "Doping only moves the Fermi level in the static crystal's bands, which is crude at 10²¹ per cm³. Phonon drag and polarons are left out, and whether the crystal can be so doped or so heated isn't calculated.", "The remaining notes are on the crystal's structure and ground state.", "The gap in r²SCAN is typically 20 to 30% too narrow, by our tests."], "caution": "Some of these results are doubtful; see the notes after them.", "values": {"net_doping_per_cm3": [1e+18, 1e+19, 1e+20, 1e+21], "seebeck_coefficient_microvolt_per_K": {"300 K": [-529, -333, -154, -53], "600 K": [-640, -443, -254, -122], "900 K": [-725, -528, -335, -178]}, "seebeck_coefficient_with_scattering_by_density_of_states_microvolt_per_K": {"300 K": [-468, -272, -93, -5], "600 K": [-561, -364, -173, -36], "900 K": [-629, -431, -238, -85]}, "seebeck_coefficient_by_axis_microvolt_per_K": {"best conducting": {"300 K": [-531, -335, -157, -60], "600 K": [-648, -450, -262, -129], "900 K": [-731, -534, -340, -178]}, "second": {"300 K": [-531, -335, -156, -49], "600 K": [-643, -446, -256, -126], "900 K": [-738, -540, -348, -197]}, "third": {"300 K": [-521, -324, -140, -31], "600 K": [-612, -415, -222, -77], "900 K": [-673, -475, -280, -113]}}, "conductivity_over_relaxation_time_1e18_per_ohm_m_s": {"300 K": [0.019, 0.19, 1.7, 9.5], "600 K": [0.014, 0.14, 1.3, 9.2], "900 K": [0.011, 0.11, 1.1, 8.8]}, "conductivity_over_relaxation_time_by_axis_1e18_per_ohm_m_s": {"best conducting": {"300 K": [0.03, 0.29, 2.7, 17], "600 K": [0.022, 0.22, 2.1, 16], "900 K": [0.018, 0.18, 1.8, 15]}, "second": {"300 K": [0.017, 0.17, 1.5, 8.6], "600 K": [0.012, 0.12, 1.2, 8.3], "900 K": [0.01, 0.1, 0.97, 8.4]}, "third": {"300 K": [0.011, 0.11, 0.93, 3.2], "600 K": [0.0069, 0.068, 0.62, 3.1], "900 K": [0.0045, 0.045, 0.42, 2.7]}}, "fermi_level_above_the_conduction_band_bottom_eV": {"300 K": [-0.1, -0.04, 0.04, 0.19], "600 K": [-0.26, -0.14, -0.01, 0.16], "900 K": [-0.45, -0.28, -0.09, 0.13]}, "conductivity_mass_in_electron_masses": {"300 K": [1.5, 1.5, 1.7, 3.0], "600 K": [2.1, 2.1, 2.2, 3.1], "900 K": [2.6, 2.6, 2.7, 3.2]}, "seebeck_mass_in_electron_masses": {"300 K": [1.3, 1.3, 1.4, 1.8], "600 K": [1.6, 1.6, 1.6, 2.3], "900 K": [2.0, 2.0, 2.1, 2.6]}, "highest_power_factor_over_relaxation_time_1e10_W_per_m_K2_s": {"300 K": 4.0, "600 K": 14, "900 K": 28}, "doping_at_that_power_factor_per_cm3": {"300 K": 1e+20, "600 K": 1e+21, "900 K": 1e+21}, "seebeck_coefficient_at_that_power_factor_microvolt_per_K": {"300 K": -148, "600 K": -122, "900 K": -178}, "gap_of_these_bands_eV": 2.33}, "structure": {"cell": {"a": 3.855, "b": 3.982, "c": 10.274, "alpha": 89.59, "beta": 79.19, "gamma": 89.85}, "sites": [["Nb", "1a", 0, 0, 0], ["Nb", "1a", 0.3686, 0.1323, 0.2625], ["Mo", "1a", 0.2764, 0.1532, 0.6317], ["O", "1a", 0.1059, 0.0658, 0.8135], ["O", "1a", 0.238, 0.5828, 0.6315], ["O", "1a", 0.2877, 0.0742, 0.4492], ["O", "1a", 0.3681, 0.5784, 0.2603], ["O", "1a", 0.4761, 0.0607, 0.0486], ["O", "1a", 0.7226, 0.0939, 0.6315], ["O", "1a", 0.8936, 0.072, 0.2135], ["O", "1a", 0.9983, 0.5542, 0.0014]], "relaxed_in": "r²SCAN", "starting_structure": "a calculated one from the Alexandria database"}, "ground_state": {"method": "r²SCAN", "program": "dft", "energy_above_hull_meV_per_atom": 14, "magnetic_order": "none"}, "notes_on_the_results": {"notes": ["The bands have a gap of 2.33 eV, against a gap of 2.33 eV without spin–orbit coupling.", "Within 0.3 eV of their bottom, the conduction bands have minima at the zone-boundary point k = (0, 0, 0.5) (one valley) and at a point near k = (−0.12, 0.07, 0.25) (2 valleys, with one spin, 0.25 eV higher). Here k is in the reciprocal axes of the conventional cell. Valleys with a barrier of under 15 meV between them count as one. Where the coupling parts the spins, a valley that is named for a point may lie beside it. Where two bands cross, the interpolation can make the crossing look like a valley.", "The sums count the calculated bands' states within 1.2 eV of the band edges, with BoltzTraP2's limit on the Fermi function's argument (fd._FD_XMAX) set to 60. For the second set, our script finds the mean squared velocity at each energy in bins of 0.005 meV, on up to eight randomly shifted k-meshes.", "BoltzTraP2 interpolated the bands from 1,041 k-points that symmetry leaves distinct, and misses further points near the edges by about 1 meV. The crystal's lattice planes lie up to 10.1 Å apart, so each k-point near a band edge was put on a line of 12 across the zone, at right angles to those planes. As a check, the sums were repeated with lines of half as many, and with a Fourier series that is smoother from one line to the next, each time with other random shifts. That changes the given tables of Seebeck coefficients and conductivities by 1% or less, with a coefficient's size taken as at least 86 μV/K and at most 500.", "The highest power factor is sought among the dopings of 10¹⁷ to 10²¹ per cm³ that give the coefficient the carriers' own sign, and leave the Fermi level within 0.5 eV of the gap. At 600 and 900 K it is still rising at one of those limits."]}, "run_times": {"this_property": ["r²SCAN+SOC single point with band energies, 6 runs (11 atoms, 60 k-points): from 14 s (bands at 7 k-points) to 91 s (bands at 218 k-points) on 16 vCPUs, summing to 6.0 min.", "BoltzTraP2, band interpolation and Boltzmann transport, 3 runs (11 atoms, 22 bands): from 41 s (543 irreducible k-points) to 47 s (1,041 irreducible k-points) on 4 vCPUs (AMD EPYC), summing to 2.2 min.", "BoltzTraP2, band interpolation and search for valleys (11 atoms, 22 bands, 395 irreducible k-points): 6 s on 4 vCPUs (AMD EPYC).", "Together these used 1.8 vCPU-hours."]}}